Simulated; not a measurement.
{"formula": "Y12Ni6Sn", "space_group": "Im-3", "property": "phonon-limited electrical resistivity", "method": {"name": "An attempt at harmonic phonons and their coupling to the electrons by linear response in r²SCAN, without spin–orbit coupling, and then at the Boltzmann equation, whose result our own script scales to the converged plasma energy", "program": "dft", "known_error": "In our tests it gave 0.35 to 1.6 times the measured resistivities of 37 compounds, and typically 0.85 times."}, "caution": "Some of these results are doubtful; see the notes after them.", "structure": {"cell": {"a": 9.735}, "sites": [["Y", "24g", 0, 0.189, 0.3045], ["Ni", "12e", 0.1203, 0, 0.5], ["Sn", "2a", 0, 0, 0]], "relaxed_in": "r²SCAN", "starting_structure": "a calculated one from the Materials Cloud three-dimensional crystals database, as copied in the data set Massive Atomic Diversity"}, "values": {"resistivity_300K_microohm_cm": null}, "ground_state": {"method": "r²SCAN", "program": "dft", "energy_above_hull_meV_per_atom": 0, "magnetic_order": "ferromagnetic", "kind_of_order_is_decided_in_this_method": false}, "notes_on_the_results": {"notes": ["No value is given. The ground state has moments, which a run in PBEsol didn't keep, and this calculation is of the crystal without them.", "Its Fermi surface has features that are too fine for the mesh. There were 2 runs, in which the phonons' mesh, the k-points and the Fermi surface's mesh stood for supercells of the following widths. At 17, 34 and 84 Å, the Fermi surface wasn't well resolved, and λ was 2.09. At 17, 34 and 118 Å, the Fermi surface wasn't well resolved, and λ was 2.07. No larger mesh was tried, by our limits on a calculation's memory and time. Its electrons' mean free path would be only a few atomic spacings, where the Boltzmann equation fails. The run's numbers follow all the same. They may be far off.", "The DFT code relaxed the crystal again in r²SCAN, where its volume is 0.2% smaller. Linear response gave its harmonic phonons and their coupling to the electrons, on a mesh that stands for a supercell 17 Å wide. The electrons' smearing of 0.4 eV, with which the phonons were calculated, can hide a weak charge-density wave. For the sums over the Fermi surface, the phonons and their coupling were interpolated onto a much denser mesh.", "By the Boltzmann equation, phonons give a perfect crystal 592 μΩ cm at 300 K.", "Carriers, in r²SCAN: a plasma energy of 1.59 eV, 1.45 states per eV per atom at the Fermi level, and a root mean square speed of 0.13 × 10⁶ m/s. The density of states is averaged over much less than 0.1 eV, and a mean over that range differs from it.", "Scattering: λ = 2.07, and λ_tr = 2.14 with each collision counted by how much it turns the current. Half of λ_tr comes from phonons under 6.0 meV. The lifetime, by Drude's formula, is 3.26 fs.", "In μΩ cm, the resistivity is 1207 λ_tr over the square of the plasma energy in eV, times 0.99 for how fully 300 K excites the phonons, and times 0.59 for the rest: the current favours the states that scatter least, and the bands change within kT of the Fermi level. With only the temperature and the phonons' excitation changed, as in Ziman's formula, it rises by 0.343% per K at 300 K, and falls to 128 μΩ cm at 77 K, where that formula errs high. Half of the resistivity at 77 K comes from phonons under 5.8 meV.", "The mean free path, weighted by the current, is 0.683 nm. That is so short that a real crystal's resistivity would begin to saturate, below this value. A square wire 8 nm wide along an edge of the cubic cell would have 625 μΩ cm, if its walls scatter every electron diffusely. Wires in other directions may differ: in our two tests on cubic metals, they gave up to 7% more in NiAl, and about twice as much in ReO₃.", "By Drude's formula, the resistivity is scaled from the plasma energy on the Fermi surface's mesh to the converged one. The mean free path isn't scaled, and its change with the mesh isn't given. With an eighth of the points on the mesh for the Fermi surface, the resistivity comes out within 1%, and the wire's differs by under 1%. The density of states on the mesh for the Fermi surface is 37% above the converged one, so λ is probably about as much too high. The figure that is given for the states at the Fermi level is the converged one, and not the mesh's. These numbers are from the run at 17, 34 and 118 Å.", "Its λ is over 1.3, and one so large is often overstated. In our test, three compounds with one got about two to four times the λ that measurements give. The resistivity rises with λ. The Fermi level lies on a narrow peak, where the density of states is 67% above its mean over about 0.2 eV either way. The smeared phonons don't feel that peak, and scattering would wash it out, so λ may be too high. Spin fluctuations are left out, and if they are strong here they would add to the resistivity.", "The remaining notes are on the crystal's structure and ground state.", "The magnetic order is undecided, since a rougher run with opposed spins, which are slight within the atomic spheres, ended near or below parallel spins and wasn't followed up. DFT often gives a metal weak moments that the real one lacks, so this one's may not be real."]}, "run_times": {"this_property": ["r²SCAN single point, 2 runs (19 atoms): 12 s (3×3×3 k-mesh) and 61 s (6×6×6 k-mesh) on 4 vCPUs (Intel Xeon).", "r²SCAN relaxation (19 atoms, 5×5×5 k-mesh, 5 steps): 9 s on 16 vCPUs (AMD EPYC).", "r²SCAN DFPT electron–phonon coupling with its ground state, Boltzmann resistivity and Eliashberg equations, 2 runs (19 atoms, 4×4×4 k-mesh, 2×2×2 q-mesh): 19 min (14×14×14 fine k- and q-mesh) and 21 min (10×10×10 fine k- and q-mesh) on 60 vCPUs (Intel Xeon).", "Together these used 40 vCPU-hours."]}}